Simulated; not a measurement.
{"formula": "Ag9Ge2O8I", "space_group": "C2/m", "property": "electric field gradients and quadrupole couplings", "method": {"name": "r²SCAN", "program": "dft", "known_error": "In our tests on 74 crystals, 83 quadrupole couplings of various elements lay typically 10% from the measured ones, and within 25% four times in five, though small ones can be far off."}, "notes": ["The gradients are for atoms at rest. Vzz is the tensor's principal value of largest size. A coupling is the size of eQVzz/h, for the isotope's tabulated quadrupole moment Q (Stone, IAEA, INDC(NDS)-0833, 2021). A site's number counts its element's sites in the structure's order.", "Spin–orbit coupling is left out, which can move the gradients at and beside I. In our tests it moved some heavy elements' by next to nothing, and Bi's in Bi₂Se₃ by over half.", "The remaining notes are on the crystal's structure and ground state.", "r²SCAN puts Cu's and Ag's filled d levels too high, so such a compound's gap is typically 0.8 to 1.5 eV too narrow, and can close."], "caution": "Some of these results are doubtful; see the notes after them.", "structure": {"cell": {"a": 17.895, "b": 6.756, "c": 5.701, "beta": 105.51}, "sites": [["Ag", "2a", 0, 0, 0], ["Ag", "4h", 0, 0.2291, 0.5], ["Ag", "4i", 0.3065, 0, 0.2821], ["Ag", "8j", 0.1771, 0.2762, 0.2886], ["Ge", "4i", 0.1566, 0, 0.7781], ["O", "4i", 0.1243, 0, 0.0429], ["O", "4i", 0.2588, 0, 0.8722], ["O", "8j", 0.1239, 0.2113, 0.5988], ["I", "2b", 0, 0.5, 0]], "relaxed_in": "r²SCAN", "starting_structure": "a calculated one from the Materials Project"}, "values": {"sites": {"Ag1": {"Vzz_1e21_V_per_m2": -17.0, "asymmetry": 0.62}, "Ag2": {"Vzz_1e21_V_per_m2": -17.5, "asymmetry": 0.24}, "Ag3": {"Vzz_1e21_V_per_m2": 10.7, "asymmetry": 0.07}, "Ag4": {"Vzz_1e21_V_per_m2": 13.0, "asymmetry": 0.38}, "Ge": {"Vzz_1e21_V_per_m2": -1.74, "asymmetry": 0.7, "isotope": "73Ge", "quadrupole_coupling_size_MHz": 8.27, "highest_NQR_line_MHz": 1.32}, "O1": {"Vzz_1e21_V_per_m2": 7.17, "asymmetry": 0.63, "isotope": "17O", "quadrupole_coupling_size_MHz": 4.44, "highest_NQR_line_MHz": 1.25}, "O2": {"Vzz_1e21_V_per_m2": 6.61, "asymmetry": 0.35, "isotope": "17O", "quadrupole_coupling_size_MHz": 4.09, "highest_NQR_line_MHz": 1.2}, "O3": {"Vzz_1e21_V_per_m2": -7.8, "asymmetry": 0.7, "isotope": "17O", "quadrupole_coupling_size_MHz": 4.83, "highest_NQR_line_MHz": 1.34}, "I": {"Vzz_1e21_V_per_m2": -7.04, "asymmetry": 0.86, "Vzz_axis": "at 90° to its shortest bond (to Ag)", "isotope": "127I", "quadrupole_coupling_size_MHz": 117, "highest_NQR_line_MHz": 31.7}}}, "ground_state": {"method": "r²SCAN", "program": "dft", "energy_above_hull_meV_per_atom": 11, "magnetic_order": "none"}, "notes_on_the_results": {"notes": ["By Löwdin's projections, I's p orbital along the axis of Vzz holds 1.86 electrons, and the two across it 1.82 each on average. These counts move charge from anions to cations, so they compare only between sites with like neighbours, and to about 0.03 electron. In our tests an imbalance of under 0.2 electron followed the gradient poorly.", "At Ag1, Ag2, Ag3, Ag4, Ge, O1, O2 and O3, a coarser mesh of k-points may change the gradient by up to a quarter, or by 0.04 × 10²¹ V/m² where it is small.", "Where the asymmetry is near 1, Vzz's sign and axis say little."]}, "run_times": {"this_property": ["r²SCAN single point with electric field gradients, 2 runs (20 atoms): 24 s (324 k-points) and 44 s (576 k-points) on 16 vCPUs.", "r²SCAN single point (20 atoms, 324 k-points): 37 s on 16 vCPUs (AMD EPYC).", "Together these used 28 vCPU-minutes."]}}